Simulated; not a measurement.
{"formula": "ScAgAu4", "space_group": "C2/m", "property": "relaxed structure and formation energy", "method": {"name": "r²SCAN", "program": "dft", "known_error": "On alloys and other crystals with few anions or none in our tests, it missed measured formation enthalpies by 0.05 eV per atom and volumes by 1.5% on average. Its competing phases and elements may have used any of our builds. Put on one zero, their energies agreed within 0.13 meV per atom in nine of ten, but about one magnetic run in fifty ended in another state."}, "notes": ["A learned potential took the relaxation's first steps, and DFT finished it. No distortion of lower symmetry was looked for, except any that an order of spins or orbitals brings, so the crystal may be unstable against one.", "The values with spin–orbit coupling rest on a further run, with no atom moved. All the others leave it out.", "The hull is built from a list of measured and predicted phases of these elements, in the same method. Most of those were relaxed by a learned potential and then loosely by DFT, which in a few left the potential's cell as it was.", "In our tests the cohesive energies of 22 transition metals missed by 0.4 eV per atom on average, and a compound carries its elements' errors in proportion.", "The states at the Fermi level are averaged over about 0.1 eV.", "A label such as Au1 counts that element's sites, in the structure's order.", "The formation energy is relative to hcp Sc (ferromagnetic in r²SCAN, unlike the real metal; the moments lower that metal by about 40 meV per Sc atom), fcc Ag and fcc Au.", "Our list of phases has no other structure of this formula, so none was compared."], "structure": {"cell": {"a": 9.338, "b": 3.778, "c": 6.531, "beta": 109.84}, "sites": [["Sc", "2a", 0, 0, 0], ["Ag", "2c", 0, 0, 0.5], ["Au", "4i", 0.3351, 0, 0.1663], ["Au", "4i", 0.3379, 0, 0.6707]], "relaxed_in": "r²SCAN", "before_relaxation": {"source": "a calculated one from the Alexandria database", "space_group": "C2/m", "cell": {"a": 9.384, "b": 3.959, "c": 6.282, "beta": 108.76}, "sites": [["Sc", "2a", 0, 0, 0], ["Ag", "2c", 0, 0, 0.5], ["Au", "4i", 0.3354, 0, 0.1655], ["Au", "4i", 0.3376, 0, 0.6696]]}}, "values": {"formation_energy_eV_per_atom": -0.42, "energy_above_hull_meV_per_atom": 71, "cohesive_energy_eV_per_atom": 3.85, "band_gap_eV": 0.0, "states_at_fermi_level_per_eV_per_atom": 0.4, "unenhanced_sommerfeld_coefficient_mJ_per_K2_per_mol_of_atoms": 0.95, "density_g_per_cm3": 14.41, "volume_Å3_per_atom": 18.06, "magnetic_order": "none", "formation_energy_with_spin_orbit_eV_per_atom": -0.423, "band_gap_with_spin_orbit_eV": 0.0, "states_at_fermi_level_with_spin_orbit_per_eV_per_atom": 0.41, "dimensions_of_bonding": 3, "is_polar": false, "nearest_neighbours_Å": {"Ag–Au": 2.87, "Au–Au": 2.87, "Sc–Au": 2.87}, "neighbours": {"Sc": "10 Au (4 at 2.87, 4 at 2.88 and 2 at 2.94 Å) and 2 Ag at 3.27 Å [cuboctahedron]", "Ag": "10 Au (4 at 2.87, 4 at 2.90 and 2 at 2.97 Å) and 2 Sc at 3.27 Å [cuboctahedron]", "Au1": "7 Au at 2.87 to 3.29 Å, 3 Sc (2 at 2.87 and 1 at 2.94 Å) and 2 Ag at 2.90 Å [cuboctahedron]", "Au2": "3 Ag (2 at 2.87 and 1 at 2.97 Å), 7 Au at 2.87 to 3.29 Å and 2 Sc at 2.88 Å [cuboctahedron]"}, "shortest_distances_of_other_pairs_Å": {"Sc–Sc": 3.78, "Ag–Ag": 3.78}, "lowest_mixture_of_other_formulas": [{"formula": "ScAu4", "space_group": "I4/m", "share_of_atoms": 0.694, "formation_energy_eV_per_atom": -0.582, "structure_is_from": "the Materials Project"}, {"formula": "Ag3Au", "space_group": "Pm-3m", "share_of_atoms": 0.222, "formation_energy_eV_per_atom": -0.059, "structure_is_from": "the Materials Project"}, {"formula": "ScAu2", "space_group": "I4/mmm", "share_of_atoms": 0.083, "formation_energy_eV_per_atom": -0.874, "structure_is_from": "the Materials Project"}], "energy_above_that_mixture_meV_per_atom": 71}, "notes_on_the_results": {"notes": ["No lower state came from starting with parallel or opposed spins."]}, "run_times": {"relaxation_and_ground_state": ["The learned potential PET-MAD, first guess at the structure, which DFT may not use (6 atoms): 9 s on 4 vCPUs (Intel Xeon).", "r²SCAN single point, 5 runs (6 atoms): from 13 s (100 k-points, spin-polarised) to 30 s (288 k-points, spin-polarised, light settings) on 4 vCPUs (Intel Xeon), summing to 2.0 min.", "r²SCAN single point, 6 runs: from 7 s (6 atoms, 972 k-points) to 18 s (12 atoms, 144 k-points, spin-polarised, light settings) on 16 vCPUs (Intel Xeon), summing to 87 s.", "r²SCAN relaxation, 2 runs (6 atoms): 15 s (400 k-points, 7 steps) and 24 s (972 k-points, 5 steps) on 16 vCPUs (Intel Xeon).", "r²SCAN single point with band energies (6 atoms, 480 k-points, bands at 546 k-points): 23 s on 16 vCPUs (Intel Xeon).", "r²SCAN single point with density of states (6 atoms, 192 k-points, 1,536-point k-mesh for the density of states): 18 s on 16 vCPUs (Intel Xeon).", "r²SCAN+SOC single point with density of states (6 atoms, 192 k-points, 1,536-point k-mesh for the density of states): 39 s on 16 vCPUs (Intel Xeon).", "Together these used 64 vCPU-minutes."]}}